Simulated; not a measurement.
{"formula": "Mn2Ni9Pd", "space_group": "P4/mmm", "property": "relaxed structure and formation energy", "method": {"name": "r²SCAN", "program": "dft", "known_error": "On magnetic metals in our tests, it missed measured formation enthalpies by 0.08 eV per atom and volumes by 2% on average. Its competing phases and elements may have used any of our builds. Put on one zero, their energies agreed within 0.13 meV per atom in nine of ten, but about one magnetic run in fifty ended in another state."}, "notes": ["A learned potential took the relaxation's first steps, and DFT finished it. No distortion of lower symmetry was looked for, except any that an order of spins or orbitals brings, so the crystal may be unstable against one.", "The hull is built from a list of measured and predicted phases of these elements, in the same method. Most of those were relaxed by a learned potential and then loosely by DFT, which in a few left the potential's cell as it was.", "In our tests the cohesive energies of 22 transition metals missed by 0.4 eV per atom on average, and a compound carries its elements' errors in proportion.", "The states at the Fermi level are averaged over about 0.1 eV.", "A label such as Ni1 counts that element's sites, in the structure's order.", "The formation energy is relative to antiferromagnetic δ-Mn (lower in r²SCAN than its usual form), ferromagnetic fcc Ni and fcc Pd (ferromagnetic in r²SCAN, unlike the real metal; the moments lower that metal by about 10 meV per Pd atom).", "Our list of phases has no other structure of this formula, so none was compared.", "r²SCAN can give a metal moments that are too large, or that the real one lacks, and can choose the wrong order."], "values": {"formation_energy_eV_per_atom": -0.114, "energy_above_hull_meV_per_atom": 45, "cohesive_energy_eV_per_atom": 4.48, "band_gap_eV": 0.0, "states_at_fermi_level_per_eV_per_atom": 0.68, "unenhanced_sommerfeld_coefficient_mJ_per_K2_per_mol_of_atoms": 1.59, "density_g_per_cm3": 9.05, "volume_Å3_per_atom": 11.39, "magnetic_order": "ferromagnetic", "kind_of_order_is_decided_in_this_method": true, "net_moment_μB_per_formula_unit": 13.96, "dimensions_of_bonding": 3, "is_polar": false, "nearest_neighbours_Å": {"Mn–Ni": 2.5, "Ni–Ni": 2.5, "Ni–Pd": 2.52}, "neighbours": {"Mn": "12 Ni (4 at 2.50 and 8 at 2.52 Å) [cuboctahedron]", "Ni1": "4 Pd at 2.52 Å and 8 Ni at 2.56 Å [cuboctahedron]", "Ni2": "4 Mn at 2.50 Å and 8 Ni at 2.52 Å [cuboctahedron]", "Ni3": "8 Ni (4 at 2.50 and 4 at 2.52 Å) and 4 Mn at 2.52 Å [cuboctahedron]", "Ni4": "8 Ni (2 at 2.50, 4 at 2.52 and 2 at 2.56 Å), 2 Mn at 2.52 Å and 2 Pd at 2.56 Å [cuboctahedron]", "Pd": "12 Ni (4 at 2.52 and 8 at 2.56 Å) [cuboctahedron]"}, "shortest_distances_of_other_pairs_Å": {"Mn–Mn": 3.51, "Pd–Pd": 3.57, "Mn–Pd": 3.61}, "lowest_mixture_of_other_formulas": [{"formula": "Ni", "share_of_atoms": 0.444}, {"formula": "MnNi3", "space_group": "Pm-3m", "share_of_atoms": 0.407, "formation_energy_eV_per_atom": -0.203, "structure_is_from": "the Materials Project"}, {"formula": "Mn7Pd9", "space_group": "I4/mmm", "share_of_atoms": 0.148, "formation_energy_eV_per_atom": -0.521, "structure_is_from": "the Materials Project"}], "energy_above_that_mixture_meV_per_atom": 45}, "structure": {"cell": {"a": 3.568, "c": 10.734}, "sites": [["Mn", "2g", 0, 0, 0.3363], ["Ni", "1c", 0.5, 0.5, 0], ["Ni", "2e", 0, 0.5, 0.5], ["Ni", "2h", 0.5, 0.5, 0.3347], ["Ni", "4i", 0, 0.5, 0.1709], ["Pd", "1a", 0, 0, 0]], "relaxed_in": "r²SCAN", "before_relaxation": {"source": "a calculated one from the Alexandria database", "space_group": "P4/mmm", "cell": {"a": 3.591, "c": 10.8}, "sites": [["Mn", "2g", 0, 0, 0.3363], ["Ni", "1c", 0.5, 0.5, 0], ["Ni", "2e", 0, 0.5, 0.5], ["Ni", "2h", 0.5, 0.5, 0.336], ["Ni", "4i", 0, 0.5, 0.1728], ["Pd", "1a", 0, 0, 0]]}}, "run_times": {"relaxation_and_ground_state": ["The learned potential PET-OMat, first guess at the structure, which DFT may not use (12 atoms): 11 s on 4 vCPUs (AMD EPYC).", "r²SCAN single point, 4 runs (12 atoms, spin-polarised): from 9 s (100 k-points) to 24 s (256 k-points, light settings) on 4 vCPUs (Intel Xeon), summing to 67 s.", "r²SCAN single point, 10 runs (spin-polarised): from 11 s (24 atoms, 128 k-points, light settings) to 1.8 min (48 atoms, 64 k-points, light settings) on 16 vCPUs (Intel Xeon), summing to 6.6 min.", "r²SCAN relaxation, 2 runs (spin-polarised, 5 steps): 30 s (12 atoms, 288 k-points) and 33 s (24 atoms, 144 k-points) on 16 vCPUs (Intel Xeon).", "r²SCAN single point, 3 runs (24 atoms, 128 k-points, spin-polarised, light settings): 29 to 43 s each on 16 vCPUs (Intel Xeon), summing to 1.8 min.", "r²SCAN single point with band energies (12 atoms, 600 k-points, bands at 170 k-points, spin-polarised): 34 s on 16 vCPUs (Intel Xeon).", "Together these used 2.8 vCPU-hours."]}}